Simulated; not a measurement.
{"material": "amorphous B₇₈H₂₂ at 1.967 g/cm³", "nominal_atomic_percent": {"B": 78.0, "H": 22.0}, "how_its_cells_were_made": "Learned potentials (NEPs) cooled 6 melts of about 118 atoms (starting temperature 2000 to 2400 K) at 4.5 to 19 K/ps, at the stated density. Of several coolings of each, the amorphous one of lowest energy was annealed by the learned potential PET-MAD. The amorphous ones were 6 from NEP89. VASP, in r²SCAN+rVV10 without spin, then relaxed each glass's atoms at 0 K. Springs hindered gas molecules from forming while it was hot. The density is an input. So fast a quench leaves far more dangling bonds than a real film has, and the composition may really crystallise or unmix.", "caution": "Some of these results are doubtful; see the notes after them.", "cell": "Number 2 of 6. One cell's values scatter about the glass's.", "atoms_in_the_cell": {"B": 92, "H": 26}, "structure": {"method": "A learned potential's quench, last relaxed in r²SCAN+rVV10 by our DFT code.", "cubic_cell_side_angstrom": 9.516, "positions_angstrom": {"B": [[3.06, 9.33, 5.73], [7.35, 6.22, 0.01], [7.34, 3.79, 8.32], [8.11, 3.27, 6.88], [0.61, 7.09, 8.81], [6.07, 5.7, 3.88], [3.15, 7.46, 6.5], [9.36, 7.83, 0.73], [0.55, 5.13, 2.99], [6.56, 4.8, 9.49], [1.6, 8.29, 6.31], [7.42, 6.12, 2.8], [4.81, 6.99, 5.97], [4.67, 8.71, 6.05], [1.51, 2.58, 2.46], [2.46, 1.41, 5.89], [7.57, 6.47, 4.45], [9.38, 2.12, 6.93], [0.63, 1.57, 5.33], [3.48, 6.06, 5.42], [4.02, 2.08, 8.33], [8.68, 0.43, 2.21], [0.38, 2.49, 3.89], [6.47, 4.71, 2.64], [9.39, 2.02, 2.2], [0.62, 8.55, 7.67], [1.63, 4.27, 1.91], [4.23, 7.96, 3.3], [8.44, 7.62, 5.38], [1.02, 2.05, 8.26], [2.52, 7.79, 2.79], [7.86, 7.07, 1.41], [7.05, 7.1, 8.08], [8.57, 1.0, 5.96], [6.43, 3.02, 7.19], [5.64, 4.6, 7.93], [6.06, 2.23, 1.11], [0.59, 7.88, 4.97], [1.47, 3.85, 3.67], [1.09, 8.74, 9.34], [4.77, 3.02, 7.11], [1.48, 2.56, 6.64], [6.01, 6.05, 6.98], [7.91, 0.46, 9.01], [6.85, 2.38, 4.15], [9.28, 4.12, 4.18], [0.65, 3.15, 1.05], [0.04, 4.79, 1.33], [7.9, 6.09, 6.31], [7.95, 8.79, 1.08], [5.13, 1.38, 9.47], [4.84, 4.71, 0.09], [6.93, 3.47, 5.57], [5.93, 0.87, 3.96], [7.6, 9.15, 6.08], [3.13, 6.39, 3.64], [7.34, 0.02, 3.08], [8.56, 6.23, 8.24], [8.41, 4.64, 2.71], [2.56, 1.72, 7.67], [6.57, 1.62, 2.61], [7.28, 3.29, 0.44], [8.51, 7.72, 7.22], [4.55, 9.4, 4.43], [6.85, 1.8, 9.05], [3.97, 3.85, 8.46], [9.27, 0.09, 0.61], [5.91, 3.95, 1.26], [7.06, 8.5, 4.43], [0.26, 0.6, 8.57], [5.49, 7.82, 7.4], [7.09, 8.77, 7.89], [8.4, 4.49, 5.61], [4.69, 6.51, 4.29], [8.79, 4.8, 7.33], [1.47, 9.48, 5.07], [5.42, 7.98, 4.62], [6.69, 5.22, 5.44], [5.92, 0.07, 6.88], [1.25, 8.68, 3.53], [4.42, 2.96, 0.55], [8.29, 2.95, 3.21], [8.53, 3.37, 1.45], [2.9, 9.27, 3.73], [5.83, 4.01, 4.3], [6.99, 0.96, 5.3], [5.58, 1.53, 7.75], [6.69, 7.84, 0.27], [8.64, 9.47, 7.44], [1.75, 6.68, 5.55], [9.06, 6.13, 0.41], [1.43, 6.92, 3.78]], "H": [[0.43, 4.69, 7.53], [4.69, 3.7, 4.33], [1.58, 6.43, 8.66], [2.24, 8.85, 0.08], [3.11, 7.2, 7.65], [4.77, 7.84, 8.33], [2.43, 1.87, 2.3], [2.93, 4.38, 8.23], [4.8, 8.08, 2.26], [3.07, 0.77, 3.17], [4.26, 3.09, 6.06], [2.47, 7.63, 1.62], [3.26, 5.47, 2.94], [4.79, 0.3, 0.31], [2.58, 4.75, 1.42], [3.44, 4.95, 5.8], [1.75, 3.69, 6.44], [1.21, 5.76, 6.07], [5.58, 8.03, 0.57], [0.5, 6.42, 3.05], [0.4, 9.16, 2.77], [1.01, 2.94, 9.29], [3.56, 2.83, 1.32], [3.04, 2.01, 5.05], [4.28, 5.71, 0.43], [2.37, 3.99, 4.41]]}}, "density": {"method": "It's an input.", "g_per_cm3": 1.97}, "pressure": {"method": "The static pressure at that density, in r²SCAN+rVV10 by our DFT code.", "known_error": "It was within 1.5 GPa of VASP's in 19 films. It depends on the quench, and isn't a prediction of a deposited film's stress.", "gpa": 3.2}, "thermal_conductivity": {"method": "Calculated by the harmonic theory of Allen and Feldman, in r²SCAN+rVV10 without spin, by our plane-wave PAW DFT code. That relaxed the cell's atoms again at its volume, to 0.003 eV/Å, and found its force constants by perturbation theory, at 500 eV and the k-point (¼, ¼, ¼). They were interpolated to 4×4×4 wavevectors, with the long-ranged forces of the Born charges. A mode's diffusivity sums its couplings to the others by the heat flux, and we gave that sum's delta function a Gaussian's standard deviation of 2.1 meV, which is four spacings of the lower half of the modes. The modes have Bose–Einstein statistics, and the structure is frozen at every temperature. Anharmonicity, the long free paths of sound waves, any electrons' heat and a film's interfaces are left out.", "known_error": "It failed its check, and can read far too low. For 17 films of silicon nitride, silicon and carbon at room temperature, it gave a median 0.7 of the measured value, and 0.4 to 1.0 for eight in ten. It told them apart no better than one constant does. Hydrogenated silicon came out at a third of the measured value, and a bulk diamond-like carbon at under a tenth. Three carbon films read 0.8 to 1.5 at room temperature, and 0.4 to 0.9 at 100 K.", "cautions": ["Some of these results are doubtful; see the notes after them."], "at_300_k_w_per_m_k": 0.982, "along_x_y_and_z_at_300_k_w_per_m_k": [0.875, 1.02, 1.05], "by_temperature_w_per_m_k": {"100 K": 0.336, "150 K": 0.533, "200 K": 0.709, "250 K": 0.859, "300 K": 0.982, "400 K": 1.15, "500 K": 1.26, "600 K": 1.33}, "notes_on_the_results": {"cautions": ["In this cell, halving or doubling the Gaussian changes the value at 300 K by 10%.", "In this cell, halving or doubling the Gaussian changes the value at 100 K by 30%."]}}, "dielectric_response": {"method": "Perturbation theory in r²SCAN+rVV10 by our DFT code, on a shifted 2×2×2 mesh, with the ions' part from the harmonic modes at Γ. One soft mode can dominate that part in a cell.", "known_error": "These weren't checked against measurements, and defect levels in a quenched cell's gap can inflate them. In 16 cells the electronic constant was a median 7% above that of a method in VASP, and the static one 11%.", "electronic_dielectric_constant": 9.86, "static_dielectric_constant": 12.0, "mean_born_charges_e": {"B": 0.08, "H": -0.28}}, "notes_on_the_results": {"caution": ["Some or all of this glass's cells have partly unmixed, into domains about as wide as a cell. So the values can depend on the cell's size, and needn't be a uniform glass's."]}, "run_times": ["r²SCAN+rVV10 relaxation, perturbation theory with a field and Allen–Feldman sums in our DFT code (118 atoms): 412 s on 16 vCPUs (AMD EPYC)."]}